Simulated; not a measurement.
{"formula": "TaRuAs", "space_group": "F-43m", "property": "point defect", "of": {"defect": "O on As's site"}, "method": {"name": "r²SCAN supercell at one k-point, searched from several starting structures in PBEsol, corrected for its size, and set against HSE06's band edges", "program": "VASP 6.6.1, with our DFT code for the band edges and the permittivity, and pydefect 0.10.1 for the correction"}, "notes": ["O₂ is taken as no richer than at 1000 K and 1 bar, and all else is at 0 K.", "Only the nearest neighbours are listed, so longer bonds may be left out."], "caution": "Some of these results are doubtful; see the notes after them.", "values": {"host_band_gap_eV": 1.33, "stable_charges": null, "transition_levels": [{"charges": "0/-1", "above_valence_band_eV": null, "below_conduction_band_eV": null}, {"charges": "-1/-2", "above_valence_band_eV": null, "below_conduction_band_eV": null}, {"charges": "-2/-3", "above_valence_band_eV": 1.12, "below_conduction_band_eV": 0.21}], "formation_energy_with_fermi_level_at_valence_band_top_eV": {"0": 6.0, "-1": null, "-2": 7.34, "-3": 8.46}, "formation_energy_with_fermi_level_in_mid_gap_eV": null, "growth_for_these_energies": {"favours_the_defect": "most", "chemical_potentials_from_elements_at_0_K_eV": {"O": -4.0, "As": -0.6}, "in_equilibrium_with": ["solid Ta₃Ru₅ (structure by analogy)", "solid Ta₂O₅ (structure by analogy)"]}, "unpaired_electrons": {"0": 1, "-1": 0, "-2": 1, "-3": 0}}, "structure": {"cell": {"a": 5.934}, "sites": [["Ta", "4a", 0, 0, 0], ["Ru", "4c", 0.25, 0.25, 0.25], ["As", "4b", 0.5, 0.5, 0.5]], "relaxed_in": "r²SCAN", "starting_structure": "a calculated one from the Alexandria database"}, "ground_state": {"method": "r²SCAN", "program": "our DFT code", "energy_above_hull_meV_per_atom": 0, "magnetic_order": "none"}, "notes_on_the_results": {"notes": ["Charges from +1 to −3 were calculated, in a supercell of 48 atoms whose images lie 10.3 Å apart. There, at one mean-value k-point, away from Γ, VASP relaxed 22 defect structures with PBEsol, and then, with r²SCAN, the best at each charge that the defect held. A relaxation stops, often at its first step in the second functional, once it is predicted to gain under 4 meV more in the first or 8 meV in the second, and that gain is counted. One that runs out of steps may have up to 50 meV left. The size correction (after Kumagai and Oba) uses a static permittivity of 29.", "Aligned by the mean electrostatic potential, HSE06's valence-band top lies 0.28 eV below r²SCAN's, and its conduction-band bottom 0.18 eV above r²SCAN's, whose gap is 0.87 eV with the supercell's settings. These values leave out spin–orbit coupling, which narrows the ground state's gap by 0.02 eV. Unless it is said below, a deep level stays put while those edges move, so its depth changes by that edge's shift.", "At a charge of 0 the hole has a wide orbital made of the band's own states, so that hole's energy is counted from the valence-band top, and moves with it from r²SCAN to HSE06.", "At a charge of 0, with one unpaired electron and 56% of the atoms' spin on four Ta, one O and one Ru, it has 3 Ta at 2.12 to 2.93 Å and 2 Ru at 2.15 to 2.70 Å, where As had 4 Ru at 2.57 Å and 6 Ta at 2.97 Å (of which 3 Ta are now 3.65 to 4.07 Å away and 2 Ru are now 2.79 to 3.88 Å away), and lies 1.4 Å off the site. At a charge of −1, it has 3 Ta at 2.33 to 2.43 Å and 3 Ru at 2.45 to 2.54 Å, where As had 4 Ru at 2.57 Å and 6 Ta at 2.97 Å (of which 3 Ta are now 3.86 to 3.90 Å away and 1 Ru is now 3.85 Å away), and lies 1.3 Å off the site. At a charge of −2, with one unpaired electron and 44% of the atoms' spin on three Ta, it has 3 Ta at 2.06 to 2.96 Å and 1 Ru at 2.11 Å, where As had 4 Ru at 2.57 Å and 6 Ta at 2.97 Å (of which 3 Ta are now 3.68 to 4.20 Å away and 3 Ru are now 2.87 to 4.02 Å away), and lies 1.5 Å off the site. At a charge of −3, it has 3 Ta at 2.04 to 2.92 Å and 1 Ru at 2.12 Å, where As had 4 Ru at 2.57 Å and 6 Ta at 2.97 Å (of which 3 Ta are now 3.69 to 4.21 Å away and 3 Ru are now 2.89 to 4.05 Å away), and lies 1.6 Å off the site.", "The following capture's numbers are only for information, and aren't settled, since the energy of one of its two charges isn't. At a charge of 0 the defect can capture an electron from the conduction-band bottom, which frees 0.95 eV. Its luminescence isn't settled, since with the atoms held the charge of −1 came out below its relaxed state, so these numbers are only for information. The relaxation is −0.08 eV within the cell, and −0.05 eV with the correction for its size, which would put the emission's peak at 1.00 eV.", "This method has missed carriers that trap themselves on low-spin Co in its oxides, so it may miss one on Ru here, and a level near a band edge may in truth be deeper. That near the conduction-band bottom, and at so high a charge, (−2/−3) may not lie in the gap at all, given the error of the correction for the cell's size.", "These further numbers aren't settled. A state at a charge of +1 isn't counted, since a carrier is too loosely held for this method to be trusted on its energy. If it is counted, then by r²SCAN's own states, at +1, 0, −1, −2 and −3, (+1/0) lies 0.07 eV above the valence-band top. A carrier in a wide orbital is counted from its band edge there, and moves with it from r²SCAN to HSE06. The energy of so spread a hole depends on the cell. At its one k-point, the perfect crystal's highest filled level lies 0.37 eV below the valence-band top.", "At a charge of −1 the search missed a lower structure, that of the next charge, so its energy and levels aren't settled. That charge may be the lowest in mid-gap, so the energy there isn't settled. By a count of its electrons it could be a donor, but no run at a positive charge gave a state that is counted. r²SCAN's valence band lies above HSE06's, and may cover a donor level. So any level near that band may be wrong, and a positive charge may be stable.", "These numbers aren't settled, and are only for information. The charges that came out stable are 0, −1, −2 and −3. With the Fermi level at the valence-band top, the formation energy came out at 6.38 eV at a charge of −1. Counted from the valence-band top, the runs put the level (0/−1) at 0.38 eV and the level (−1/−2) at 0.95 eV. In mid-gap the formation energy came out at 5.72 eV.", "The remaining notes are on the crystal's structure and ground state.", "At its size, the gap in r²SCAN is typically 20 to 40% too narrow, by our tests, and can be under half the real one."], "on_the_method": {"known_error": "Twenty donors' levels were 0.15 eV from measured ones on average, but the seven deeper than 0.1 eV were 0.4 off and the worst 1.4; formation energies were 0.5 eV off for Schottky and Frenkel pairs, nearly all in halides, and a like calculation of neutral oxygen vacancies was 0.8 eV off."}}, "run_times": {"this_property": ["Our DFT code, r²SCAN single point (3 atoms, 6×6×6 k-mesh): 5 s on 4 vCPUs (Intel Xeon).", "Our DFT code, HSE06 single point with band energies (3 atoms, 7×7×7 k-mesh, bands at 4 k-points): 38 s on 16 vCPUs (AMD EPYC).", "Our DFT code, r²SCAN single point with band energies (3 atoms, 7×7×7 k-mesh, bands at 4 k-points): 4 s on 4 vCPUs (AMD EPYC).", "Our DFT code, r²SCAN DFPT Γ-point phonons, permittivity and Born charges with their ground state (3 atoms, 432 k-points, further k-points of its own for the field's response): 23 s on 4 vCPUs (AMD EPYC).", "pydefect, finite-size charge corrections, 26 runs: 2 to 3 s each on 4 vCPUs (AMD EPYC), summing to 67 s.", "Its runs, timed or not, include those on the perfect crystal, and any on an element, but not those behind its hull of competing phases."]}}